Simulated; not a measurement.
{"formula": "Ti5NbSn3", "space_group": "P6_3/mcm", "property": "relaxed structure and formation energy", "method": {"name": "r²SCAN", "program": "dft", "known_error": "On alloys and other crystals with few anions or none in our tests, it missed measured formation enthalpies by 0.05 eV per atom and volumes by 1.5% on average. Its competing phases and elements may have used any of our builds. Put on one zero, their energies agreed within 0.13 meV per atom in nine of ten, but about one magnetic run in fifty ended in another state."}, "notes": ["A learned potential took the relaxation's first steps, and DFT finished it. No distortion of lower symmetry was looked for, except any that an order of spins or orbitals brings, so the crystal may be unstable against one.", "The values with spin–orbit coupling rest on a further run, with no atom moved and the spins started along c. All the others leave it out.", "The hull is built from a list of measured and predicted phases of these elements, in the same method. Most of those were relaxed by a learned potential and then loosely by DFT, which in a few left the potential's cell as it was.", "In our tests the cohesive energies of 22 transition metals missed by 0.4 eV per atom on average, and a compound carries its elements' errors in proportion.", "The states at the Fermi level are averaged over about 0.1 eV.", "A label such as Ti1 counts that element's sites, in the structure's order.", "The formation energy is relative to ω-Ti (lower in r²SCAN than its usual form), bcc Nb and grey Sn.", "Our list of phases has no other structure of this formula, so none was compared.", "r²SCAN puts grey tin, the reference for Sn, about 0.1 eV per atom too far below white tin, the metal (against the real difference in Mehl et al., arXiv:2010.07168). So a metal's formation energy can be about 0.1 eV too high for each Sn atom, as our fit to measured intermetallics also finds, with a wide scatter. That changes its energy above the hull only where elemental Sn is a competing phase.", "r²SCAN can give a metal moments that are too large, or that the real one lacks, and can choose the wrong order."], "caution": "Some of these results are doubtful; see the notes after them.", "structure": {"cell": {"a": 8.23, "c": 5.627}, "sites": [["Ti", "4d", "1/3", "2/3", 0], ["Ti", "6g", 0.3307, 0, 0.25], ["Nb", "2b", 0, 0, 0], ["Sn", "6g", 0.6637, 0, 0.25]], "relaxed_in": "r²SCAN", "before_relaxation": {"source": "a calculated one from the Alexandria database", "space_group": "P6_3/mcm", "cell": {"a": 8.238, "c": 5.643}, "sites": [["Ti", "4d", "1/3", "2/3", 0], ["Ti", "6g", 0.3297, 0, 0.25], ["Nb", "2b", 0, 0, 0], ["Sn", "6g", 0.6625, 0, 0.25]]}}, "values": {"formation_energy_eV_per_atom": -0.354, "energy_above_hull_meV_per_atom": 26, "cohesive_energy_eV_per_atom": 4.76, "band_gap_eV": 0.0, "states_at_fermi_level_per_eV_per_atom": 0.64, "unenhanced_sommerfeld_coefficient_mJ_per_K2_per_mol_of_atoms": 1.51, "density_g_per_cm3": 6.93, "volume_Å3_per_atom": 18.34, "magnetic_order": "antiferromagnetic", "kind_of_order_is_decided_in_this_method": true, "net_moment_μB_per_formula_unit": 0.0, "formation_energy_with_spin_orbit_eV_per_atom": -0.355, "band_gap_with_spin_orbit_eV": 0.0, "states_at_fermi_level_with_spin_orbit_per_eV_per_atom": 0.64, "dimensions_of_bonding": 3, "is_polar": false, "nearest_neighbours_Å": {"Ti–Sn": 2.74, "Nb–Nb": 2.81, "Ti–Ti": 2.81}, "neighbours": {"Ti1": "8 Ti (2 at 2.81 and 6 at 3.09 Å) and 6 Sn at 3.07 Å", "Ti2": "5 Sn (1 at 2.74, 2 at 2.75 and 2 at 2.81 Å), 2 Nb at 3.06 Å and 4 Ti at 3.09 Å", "Nb": "2 Nb at 2.81 Å, 6 Ti at 3.06 Å and 6 Sn at 3.11 Å", "Sn": "9 Ti at 2.74 to 3.07 Å and 2 Nb at 3.11 Å"}, "shortest_distances_of_other_pairs_Å": {"Sn–Sn": 3.9}, "lowest_mixture_of_other_formulas": [{"formula": "Ti3NbSn2", "space_group": "P-3m1", "share_of_atoms": 0.667, "formation_energy_eV_per_atom": -0.379, "structure_is_by_analogy": true}, {"formula": "Ti2Sn", "space_group": "P6_3/mmc", "share_of_atoms": 0.333, "formation_energy_eV_per_atom": -0.382, "structure_is_from": "the Materials Project"}], "energy_above_that_mixture_meV_per_atom": 26}, "notes_on_the_results": {"notes": ["In its magnetic order, a distortion shifts atoms by up to 0.02 Å, which is averaged out in the structure that is given."]}, "run_times": {"relaxation_and_ground_state": ["The learned potential PET-MAD, first guess at the structure, which DFT may not use (18 atoms): 9 s on 4 vCPUs (AMD EPYC).", "r²SCAN single point, 3 runs (18 atoms): from 22 s (175 k-points, light settings) to 45 s (324 k-points) on 4 vCPUs (Intel Xeon), summing to 1.7 min.", "r²SCAN single point, 14 runs (spin-polarised): from 14 s (18 atoms, 175 k-points, light settings) to 3.8 min (36 atoms, 126 k-points, light settings) on 16 vCPUs, summing to 16 min.", "r²SCAN relaxation, 2 runs (spin-polarised, 5 steps): 45 s (18 atoms, 175 k-points) and 4.6 min (36 atoms, 100 k-points) on 16 vCPUs (Intel Xeon).", "r²SCAN single point, 5 runs (spin-polarised, light settings): from 58 s to 9.1 min (both of those: 18 atoms, 175 k-points) on 16 vCPUs, summing to 21 min.", "r²SCAN single point with band energies (36 atoms, 180 k-points, bands at 48 k-points, spin-polarised): 4.1 min on 16 vCPUs (Intel Xeon).", "r²SCAN single point with density of states (36 atoms, 48 k-points, 384-point k-mesh for the density of states, spin-polarised): 55 s on 16 vCPUs (AMD EPYC).", "r²SCAN+SOC single point with density of states (36 atoms, 48 k-points, 384-point k-mesh for the density of states): 7.0 min on 16 vCPUs (Intel Xeon).", "Together these used 15 vCPU-hours."]}}